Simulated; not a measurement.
{"formula": "SrZrZn4", "space_group": "P6/mmm", "property": "relaxed structure and formation energy", "method": {"name": "r²SCAN", "program": "dft", "known_error": "On alloys and other crystals with few anions or none in our tests, it missed measured formation enthalpies by 0.05 eV per atom and volumes by 1.5% on average. Its competing phases and elements may have used one too. Put on one zero, their energies agreed within 0.13 meV per atom in nine of ten, but about one magnetic run in fifty ended in another state."}, "notes": ["A learned potential took the relaxation's first steps, and DFT finished it. No distortion of lower symmetry was looked for, except any that an order of spins or orbitals brings, so the crystal may be unstable against one.", "The hull is built from a list of measured and predicted phases of these elements, in the same method. Most of those were relaxed by a learned potential and then loosely by DFT, which in a few left the potential's cell as it was.", "In our tests the cohesive energies of 22 transition metals missed by 0.4 eV per atom on average, and a compound carries its elements' errors in proportion.", "The states at the Fermi level are averaged over about 0.1 eV.", "Our list of phases has no other structure of this formula, so none was compared."], "structure": {"cell": {"a": 4.385, "c": 7.477}, "sites": [["Sr", "1a", 0, 0, 0], ["Zr", "1b", 0, 0, 0.5], ["Zn", "4h", "1/3", "2/3", 0.3138]], "relaxed_in": "r²SCAN", "before_relaxation": {"source": "a guess, made by putting other elements into another crystal's structure, and relaxing or resizing it with learned potentials", "space_group": "P6/mmm", "cell": {"a": 4.385, "c": 7.477}, "sites": [["Sr", "1a", 0, 0, 0], ["Zr", "1b", 0, 0, 0.5], ["Zn", "4h", "1/3", "2/3", 0.3124]]}}, "values": {"formation_energy_eV_per_atom": -0.346, "energy_above_hull_meV_per_atom": 0, "cohesive_energy_eV_per_atom": 2.57, "band_gap_eV": 0.0, "states_at_fermi_level_per_eV_per_atom": 0.38, "unenhanced_sommerfeld_coefficient_mJ_per_K2_per_mol_of_atoms": 0.9, "density_g_per_cm3": 5.87, "volume_Å3_per_atom": 20.75, "magnetic_order": "none", "dimensions_of_bonding": 3, "is_polar": false, "nearest_neighbours_Å": {"Zn–Zn": 2.53, "Zr–Zn": 2.89, "Sr–Zn": 3.45}, "neighbours": {"Sr": "12 Zn at 3.45 Å and 2 Zr at 3.74 Å", "Zr": "12 Zn at 2.89 Å and 2 Sr at 3.74 Å", "Zn": "4 Zn (3 at 2.53 and 1 at 2.78 Å), 3 Zr at 2.89 Å and 3 Sr at 3.45 Å"}, "lowest_mixture_of_other_formulas": [{"formula": "SrZn2", "space_group": "Imma", "share_of_atoms": 0.5, "formation_energy_eV_per_atom": -0.246, "structure_is_from": "the Materials Project"}, {"formula": "ZrZn2", "space_group": "Fd-3m", "share_of_atoms": 0.5, "formation_energy_eV_per_atom": -0.374, "structure_is_from": "the Materials Project"}], "energy_above_that_mixture_meV_per_atom": -36}, "notes_on_the_results": {"notes": ["The formation energy is relative to fcc Sr (ferromagnetic in r²SCAN, unlike the real metal; the moments lower that metal by about 8 meV per Sr atom), ω-Zr (lower in r²SCAN than its usual form) and hcp Zn.", "The relaxed crystal is itself among the listed phases, one built by analogy with a form of SrThZn₄.", "No lower state came from starting with parallel or opposed spins."]}, "run_times": {"relaxation_and_ground_state": ["The learned potential PET-MAD, first guess at the structure, which DFT may not use (6 atoms): 10 s on 4 vCPUs (Intel Xeon).", "r²SCAN single point, 10 runs: from 7 s (6 atoms, 320 k-points, light settings) to 25 s (12 atoms, 160 k-points, spin-polarised, light settings) on 4 vCPUs (AMD EPYC), summing to 2.0 min.", "r²SCAN single point (12 atoms, 256 k-points, spin-polarised, light settings): 9 s on 16 vCPUs (AMD EPYC).", "r²SCAN relaxation (6 atoms, 405 k-points, 5 steps): 21 s on 4 vCPUs (AMD EPYC).", "r²SCAN single point with band energies (6 atoms, 486 k-points, bands at 155 k-points): 18 s on 4 vCPUs (AMD EPYC).", "Together these used 14 vCPU-minutes."]}}